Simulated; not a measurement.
{"formula": "Tl2CeAg2S4", "space_group": "C2/m", "property": "refractive index and optical absorption", "method": {"name": "r²SCAN+rVV10 by independent particles, moved to HSE06's gap, without excitons, local fields, phonons or spin–orbit coupling", "program": "dft", "known_error": "In our tests on 54 crystals with direct gaps over 1.2 eV, it missed the refractive index measured below the gap by 3% on average, while Abbe numbers were about a quarter too high, and absorption near the edge was often only half the measured."}, "notes": ["The onsets share the error of HSE06's gap. In our three tests on gaps that end in an empty f level, HSE06 without spin–orbit coupling lay 0 to 1.1 eV above the measured optical gap.", "The remaining notes are on the crystal's structure and ground state.", "r²SCAN leaves the 4f electron of trivalent Ce at the Fermi level, which can make an insulator a metal. A partly filled 4f shell has several states in r²SCAN, and a calculation can end in one that is up to 0.1 eV per atom above the lowest.", "r²SCAN+rVV10 puts Cu's and Ag's filled d levels too high, so such a compound's gap is typically 0.6 to 1.1 eV too narrow, and can close.", "With spin–orbit coupling a gap in r²SCAN+rVV10 is usually too narrow, so it needn't be nearer the real one than the gap without."], "caution": "Some of these results are doubtful; see the notes after them.", "structure": {"cell": {"a": 14.923, "b": 4.122, "c": 7.552, "beta": 111.33}, "sites": [["Tl", "4i", 0.1377, 0, 0.5678], ["Ag", "4i", 0.3209, 0, 0.0211], ["Ce", "2a", 0, 0, 0], ["S", "4i", 0.1961, 0, 0.198], ["S", "4i", 0.4935, 0, 0.2384]], "relaxed_in": "r²SCAN+rVV10", "starting_structure": "a calculated one from the Alexandria database"}, "values": {"refractive_index_at_long_wavelengths": 2.82, "electronic_permittivity": 7.97, "refractive_index_at_589_nm": 3.34, "refractive_index_at_589_nm_by_polarisation": {"along b": 3.22, "at 7° from c": 3.23, "nearly perpendicular to the bc plane": 3.57}, "birefringence_at_long_wavelengths": 0.142, "birefringence_at_589_nm": 0.35, "abbe_number": null, "onset_of_direct_absorption_at_1_per_μm_eV": 1.92, "onset_above_band_gap_eV": 0.36, "onset_of_direct_absorption_at_10_per_μm_eV": 2.33, "direct_absorption_at_589_nm_per_μm": 1.7, "efficiency_of_an_ideal_solar_cell_0.5_μm_thick_by_direct_absorption_percent": 17.7}, "ground_state": {"method": "r²SCAN+rVV10", "program": "dft", "energy_above_hull_meV_per_atom": 0, "magnetic_order": "none"}, "notes_on_the_results": {"notes": ["Every transition is moved up by 1.09 eV, which makes the least direct gap 1.87 eV, as in HSE06. The band gap in HSE06 is 1.56 eV, and without phonons nothing is absorbed between the two.", "The transition across r²SCAN+rVV10's least direct gap, at Γ, is forbidden or nearly so: its Kane energy 2|p|²/m is under 0.01 eV. The first transition at that point whose mean Kane energy is 1 eV or more lies 1.92 eV higher.", "Some polarisation reaches 1 per μm at 1.89 eV, and at 2.12 eV all of them do, a spread of 0.22 eV. The first polarisation lies along b and the last at 32° from c, 90° apart.", "Up to 9 eV, the mean ε₂, smoothed by 0.1 eV, has peaks of 6.5 at 2.7 eV and 10 at 5.1 eV.", "Light of 589 nm lies above the direct gap, so the index there is the real part of a complex one, which we haven't tested and which can change fast with the wavelength. The mean index rises by 0.4043 from 656 to 486 nm, for an Abbe number of 5.8, which doesn't count, since the crystal absorbs at or near those wavelengths.", "Sunlight (AM1.5G) offers 26.9 mA/cm² above the band gap of 1.56 eV, of which a film 500 nm thick on a mirror, with no reflection at its front, absorbs 15.4 by direct transitions. With only the radiative loss of a perfect absorber with that gap, a film's efficiency would be 17.7%. With so indirect a gap a real film also absorbs with a phonon's help, as silicon does, and could be far more efficient. That is as uncertain as the absorption near the edge.", "The shift exceeds the gap that it corrects, so the strength of the absorption near the edge is uncertain. If p, d or f levels of Tl form a band edge, spin–orbit coupling mixes them, which can brighten a weak or forbidden transition, though not one that parity forbids, and can shrink the spread between polarisations. r²SCAN+rVV10 misplaces the f levels of Ce, so the transitions from or to them are unreliable.", "Spin–orbit coupling, which is left out, narrows the least direct gap by 0.13 eV, and may move the onsets by as much.", "The remaining notes are on the crystal's structure and ground state.", "Its Ce comes out tetravalent, with no moment, which is doubtful in a compound without N, O, F or Cl: in our tests Ce was trivalent in all 30 such compounds that had a gap and a measured structure, though most of their formulas ask for that. So the real crystal, if it exists, may have moments on Ce, and then a narrower gap or none, whatever the method's usual error."]}, "run_times": {"this_property": ["HSE06 single point with band energies (9 atoms, 80 k-points, bands at 6 k-points): 3.8 min on 16 vCPUs (Intel Xeon).", "r²SCAN+rVV10 single point with independent-particle optics (9 atoms, 160 k-points, 80-point k-mesh for the optics, 103 bands, k·p interpolation between the k-points): 88 s on 4 vCPUs (Intel Xeon).", "r²SCAN+rVV10 single point with independent-particle optics (9 atoms, 160 k-points, 1 k-point for the optics, 26 empty bands): 2.1 min on 4 vCPUs (Intel Xeon).", "Together these used 74 vCPU-minutes."]}}